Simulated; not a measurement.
{"formula": "LiErGe", "space_group": "P-62m", "property": "plasma frequency and Fermi velocity", "method": {"name": "r²SCAN", "program": "Our DFT code and BoltzTraP2 26.3.1", "known_error": "In our tests on 28 metals, its plasma frequencies missed the measured ones by 13% in the median and were mostly too high, most of all in the magnets Fe and FeSn, at 1.7 and 2.6 times the measured."}, "notes": ["BoltzTraP2 interpolated the bands from 640 irreducible k-points. The sums over the Fermi surface are at 300 K, without spin–orbit coupling. The plasma frequency is Drude's, unscreened. All electrons are taken to have one mean free path λ, which isn't calculated. Correlations that make electrons heavier are left out.", "The remaining notes are on the crystal's structure and ground state.", "Er is calculated as trivalent, with its 4f electrons held in the core, so their moment and levels are left out. Its PAW file is pslibrary's, regenerated with an added f projector that was set by agreement with VASP."], "caution": "Some of these results are doubtful; see the notes after them.", "structure": {"cell": {"a": 6.989, "c": 4.195}, "sites": [["Li", "3f", 0.2332, 0, 0], ["Er", "3g", 0.5763, 0, 0.5], ["Ge", "1b", 0, 0, 0.5], ["Ge", "2c", "1/3", "2/3", 0]], "relaxed_in": "r²SCAN", "starting_structure": "a calculated one from the Materials Project"}, "values": {"plasma_frequency_eV": 0.9, "rms_fermi_velocity_1e5_m_per_s": 3.87, "resistivity_times_mean_free_path_1e-16_ohm_m2": 259, "lowest_plasma_frequency_eV": 0.64, "highest_plasma_frequency_eV": 1.27, "resistivity_times_mean_free_path_along_best_axis_1e-16_ohm_m2": 153, "resistivity_times_mean_free_path_along_worst_axis_1e-16_ohm_m2": 397}, "ground_state": {"method": "r²SCAN", "program": "our DFT code", "energy_above_hull_meV_per_atom": 0, "magnetic_order_without_4f_moments": "none"}, "notes_on_the_results": {"notes": ["The plasma frequency is 0.64 eV in the ab plane and 1.27 along c, with a root mean square of 0.90. On their own k-mesh, these sums have 0.041 states per eV and atom at the Fermi level.", "The resistivity times λ is 397 × 10⁻¹⁶ Ω m² in the ab plane and 153 along c, with a harmonic mean of 259.", "In this method it has few carriers, whose number rests on a slight overlap of the bands, so these figures are only rough.", "The remaining notes are on the crystal's structure and ground state.", "Learned potentials relaxed some other structures of this formula and put them higher, and DFT didn't calculate them, so one may still be lower.", "The ground state's bands, in r²SCAN, touch or overlap only slightly, and that functional can close a real gap."]}, "run_times": {"this_property": ["Our DFT code, r²SCAN single point with band energies (9 atoms, 360 k-points, bands at 48 k-points): 18 s on 4 vCPUs (AMD EPYC).", "Our DFT code, r²SCAN single point with band energies, 6 runs (9 atoms, 360 k-points): from 10 s (bands at 126 k-points) to 21 s (bands at 320 k-points) on 16 vCPUs (AMD EPYC), summing to 88 s.", "BoltzTraP2, band interpolation and Boltzmann transport, 4 runs (9 atoms, 6 bands): from 3 s (48 irreducible k-points) to 7 s (640 irreducible k-points) on 4 vCPUs (AMD EPYC), summing to 16 s.", "Together these used 26 vCPU-minutes."]}}